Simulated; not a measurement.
{"formula": "Sc6CoPt5", "space_group": "Cmmm", "property": "plasma frequency and Fermi velocity", "method": {"name": "r²SCAN", "program": "The DFT code and BoltzTraP2 26.3.1", "known_error": "In our tests on 28 metals, its plasma frequencies missed the measured ones by 13% in the median and were mostly too high, most of all in the magnets Fe and FeSn, at 1.7 and 2.6 times the measured."}, "notes": ["BoltzTraP2 interpolated the bands from 11400 irreducible k-points. The sums over the Fermi surface are at 300 K, without spin–orbit coupling. The plasma frequency is Drude's, unscreened. All electrons are taken to have one mean free path λ, which isn't calculated. Correlations that make electrons heavier are left out.", "These are the figures of the magnetic order that is given, and can change much with that order.", "The remaining notes are on the crystal's structure and ground state.", "r²SCAN puts the magnetic metals Cr, Fe and Co too low in energy beside many of their compounds, so one that has been made can seem unstable, most of all where that element is among its competing phases.", "r²SCAN can give a metal moments that are too large, or that the real one lacks, and can choose the wrong order."], "caution": "Some of these results are doubtful; see the notes after them.", "values": {"plasma_frequency_eV": 4.5, "rms_fermi_velocity_1e5_m_per_s": 5.59, "resistivity_times_mean_free_path_1e-16_ohm_m2": 14.8, "lowest_plasma_frequency_eV": 3.96, "highest_plasma_frequency_eV": 5.2, "resistivity_times_mean_free_path_along_best_axis_1e-16_ohm_m2": 11.2, "resistivity_times_mean_free_path_along_worst_axis_1e-16_ohm_m2": 19.3}, "structure": {"cell": {"a": 4.617, "b": 13.871, "c": 6.533}, "sites": [["Sc", "4k", 0, 0, 0.2478], ["Sc", "8n", 0, 0.335, 0.2484], ["Co", "2b", 0.5, 0, 0], ["Pt", "2c", 0.5, 0, 0.5], ["Pt", "4i", 0, 0.1634, 0], ["Pt", "4j", 0, 0.1704, 0.5]], "relaxed_in": "r²SCAN", "starting_structure": "a calculated one from the Alexandria database"}, "ground_state": {"method": "r²SCAN", "program": "dft", "energy_above_hull_meV_per_atom": 3, "magnetic_order": "antiferromagnetic"}, "notes_on_the_results": {"notes": ["The plasma frequency is 5.20 eV along c, 4.24 along a and 3.96 along b, with a root mean square of 4.50. On their own k-mesh, these sums have 0.43 states per eV and atom at the Fermi level.", "The resistivity times λ is 11.2 × 10⁻¹⁶ Ω m² along c, 16.2 along a and 19.3 along b, with a harmonic mean of 14.8.", "These figures aren't quite converged: between the two densest k-meshes that were used, the lowest, the middle and the highest plasma frequency differ by 0.27, 0.27 and 0.06 eV, and their root mean square by 4%."]}, "run_times": {"this_property": ["r²SCAN single point with band energies, 80 runs (24 atoms, 216 k-points, spin-polarised): from 49 s (bands at 42 k-points) to 3.4 min (bands at 278 k-points) on 16 vCPUs, summing to 2.5 h.", "BoltzTraP2, band interpolation and Boltzmann transport, 5 runs (24 atoms, 26 bands): from 8 s (42 irreducible k-points) to 25 s (1,575 irreducible k-points) on 4 vCPUs, summing to 63 s.", "BoltzTraP2, band interpolation and Boltzmann transport, 2 runs (24 atoms, 26 bands): 70 s (4,165 irreducible k-points) and 9.1 min (11,400 irreducible k-points) on 32 vCPUs (AMD EPYC).", "Together these used 46 vCPU-hours."]}}